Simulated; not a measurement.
{"formula": "Y2Rh2In", "space_group": "C2/c", "property": "optical response and colour of a metal", "method": {"name": "r²SCAN", "program": "dft", "known_error": "In our tests on 21 metals, its reflectance near 633 nm missed the measured one by 4 percentage points in the median, but by 19 to 28 in copper, TiN and AuAl₂, and in an earlier test by 38 in VN."}, "notes": ["The spectrum is that of independent particles, without local fields or spin–orbit coupling. The free electrons' damping isn't calculated, but taken as 0.1 eV. The transitions between bands are smeared by 0.1 eV, and their lifetimes, which would smooth peaks and dips, are left out.", "A reflectance is a flat surface's at normal incidence, and the colour is that of its mirror reflection in daylight. They and ε are means over polarisations. The film is free-standing and has that mean ε, and the sunlight is AM1.5G. The sphere is far smaller than the wavelength, and a value for a range is a mean over photon energy.", "The lowest plasmon is taken as the first energy at which ε₁ rises through zero with an ε₂ under 2, or under 5 if that zero is sharp. The strongest peak of energy loss can lie far higher. Over 8 eV ε₁ often grazes zero, so the plasmon can be many eV wide, and another zero could have counted. Its energy hasn't been tested against measurement."], "values": {"unscreened_plasma_energy_of_free_electrons_eV": 2.8, "least_unscreened_plasma_energy_over_polarisations_eV": 2.19, "polarisation_of_plasmon_and_onset": "in the direction in which the crystal conducts best", "lowest_plasmon_eV": 12.06, "interband_onset_eV": null, "reflectance_percent": {"450 nm": 51, "550 nm": 50, "633 nm": 51, "650 nm": 53}, "permittivity_at_633_nm": {"ε1": -0.11, "ε2": 17}, "interband_ε2": {"0.5 eV": 74, "0.75 eV": 45, "1 eV": 32, "1.25 eV": 25, "1.5 eV": 23, "2 eV": 17, "3 eV": 13, "5 eV": 6.5}, "plasmonic_quality_−ε1/ε2_at_633_nm": 0.01, "colour_CIELAB": {"L*": 76, "a*": 1, "b*": -1, "C*": 1}, "sunlight_absorbed_by_an_opaque_piece_percent": 43, "daylight_through_a_10_nm_film_percent": 26, "width_of_hyperbolic_range_eV": 0.0, "absorption_of_a_small_sphere_in_water_um2_per_um3": {"400 to 700 nm": 16, "700 to 1350 nm": 5.7}, "mean_interband_ε2_from_800_to_2500_nm": 37}, "structure": {"cell": {"a": 10.175, "b": 5.453, "c": 8.091, "beta": 107.54}, "sites": [["Y", "8f", 0.146, 0.161, 0.1483], ["Rh", "8f", 0.1385, 0.3509, 0.5107], ["In", "4e", 0, 0.6601, 0.25]], "relaxed_in": "r²SCAN", "starting_structure": "a calculated one from the Alexandria database"}, "ground_state": {"method": "r²SCAN", "program": "dft", "energy_above_hull_meV_per_atom": 19, "magnetic_order": "none"}, "notes_on_the_results": {"notes": ["The free electrons' plasma energy is 2.80 eV (3.3 perpendicular to the ab plane, 2.8 along b and 2.2 along a). The plasmon is given for light polarised in the direction in which the crystal conducts best. That polarisation's ε₁ first rises through zero at 1.44 eV, but with an ε₂ of 23 that is too damped to count as a plasmon. The lowest zero that is sharp, or has little loss, is the plasmon at 12.06 eV.", "For light polarised in the direction in which the crystal conducts best, the ε₂ of the transitions between bands is already over 1 at 0.3 eV, the lowest energy that is looked at, so no onset is given. A clear window, in which it stays under 1 just above the plasmon, is looked for only where the plasmon lies under 5 eV.", "At 633 nm, by axis, ε is −3.2 + 18i at 7° from c, 0.71 + 14i along b and 2.1 + 20i nearly perpendicular to the bc plane. Depending on the polarisation, the reflectance runs from 47 to 55%, a contrast of 8 points.", "The absorption of a small sphere of it in water has no strong, clear peak between 0.5 and 5 eV, but rises to 69 μm² per μm³ by 5 eV. The sphere's plasmon needs ε₁ near −3.5 and a small ε₂.", "From 1.05 eV to 2.84 eV, ε₁ is negative for one polarisation and positive for another, and that is the widest of several such stretches. But to count as hyperbolic it has to be larger in size than ε₂ in both, and no such range is 0.05 eV wide. Within that stretch it comes nearest at 1.39 eV, where ε is −5.7 + 24i at 23° from c and 5.5 + 23i at 40° from a.", "The remaining notes are on the crystal's structure and ground state.", "Another structure of this formula, one from Alexandria in space group Immm, lies 10 meV per atom below the crystal."]}, "run_times": {"this_property": ["r²SCAN single point with independent-particle optics (10 atoms, 300 k-points, 150-point k-mesh for the optics, 171 bands, k·p interpolation between the k-points): 72 s on 16 vCPUs (AMD EPYC)."]}}